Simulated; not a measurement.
{"formula": "WTeSe", "space_group": "P-6m2", "property": "dielectric response", "method": {"name": "r²SCAN perturbation theory for the field, and r²SCAN+rVV10 finite displacements for the vibrations, at 0 K", "program": "dft", "known_error": "In our tests against measurements, in r²SCAN, electronic permittivities over 5, in transition metals' compounds, were typically 16% too high (12 crystals), and static ones under 20 in those compounds were 13% off (10, mostly measured at room temperature)."}, "notes": ["In our tests on crystals that have gaps under 1.5 eV and no Pb or Bi, the electronic permittivity was up to 40% off.", "The indices and the reflectance, at normal incidence, hold well below the gap and above the vibrations, and the polarisability is by Clausius and Mossotti's relation. A single permittivity is a mean over directions, and the single index and the reflectance follow from the mean electronic permittivity. The principal indices are listed lowest first, and the birefringence is their spread.", "Tensors have x along a and y in the plane of a and b, and a Born tensor is that of the atom at its site's listed position, with a row for each direction of the field. An element's sites are numbered in the structure's order.", "The listed frequencies are harmonic, at Γ and transverse, with each degenerate set given once. Stability away from Γ wasn't calculated.", "The static permittivity is for a cell that keeps its shape, so it leaves out any part from a piezoelectric strain.", "The remaining notes are on the crystal's structure and ground state.", "The ground state's two gaps alone don't show whether spin–orbit coupling has inverted the bands.", "Without spin–orbit coupling, a narrow gap in r²SCAN+rVV10 of a compound of Sb, Te, Hg or Tl can be too wide as well as too narrow.", "With spin–orbit coupling a gap in r²SCAN+rVV10 is usually too narrow, unless the bands are inverted, so it needn't be nearer the real one than the gap without."], "caution": "Some of these results are doubtful; see the notes after them.", "structure": {"cell": {"a": 3.412, "c": 13.705}, "sites": [["W", "1a", 0, 0, 0], ["W", "1d", "1/3", "2/3", 0.5], ["Te", "2g", 0, 0, 0.365], ["Se", "2h", "1/3", "2/3", 0.1188]], "relaxed_in": "r²SCAN+rVV10", "starting_structure": "a calculated one from the Alexandria database"}, "values": {"static_permittivity": 14.0, "electronic_permittivity": 13.5, "ionic_permittivity": 0.45, "refractive_index": 3.68, "principal_refractive_indices": [2.709, 4.077, 4.077], "birefringence": 1.367, "reflectance_below_the_gap": 0.328, "electronic_polarisability_Å3_per_formula_unit": 13.3, "static_permittivity_tensor": [[17.3, 0, 0], [0, 17.3, 0], [0, 0, 7.42]], "electronic_permittivity_tensor": [[16.6, 0, 0], [0, 16.6, 0], [0, 0, 7.34]], "born_charges_e": [{"site": "W1", "mean": -0.93, "tensor": [[-0.97, 0, 0], [0, -0.97, 0], [0, 0, -0.83]]}, {"site": "W2", "mean": -2.06, "tensor": [[-2.64, 0, 0], [0, -2.64, 0], [0, 0, -0.9]]}, {"site": "Te", "mean": 1.02, "tensor": [[1.32, 0, 0], [0, 1.32, 0], [0, 0, 0.43]]}, {"site": "Se", "mean": 0.47, "tensor": [[0.49, 0, 0], [0, 0.49, 0], [0, 0, 0.44]]}], "infrared_active_frequencies_cm-1": [22, 35, 202, 237, 251, 297], "permittivity_that_each_adds": [0.0, 0.0, 0.38, 0.05, 0.01, 0.01], "other_optical_frequencies_cm-1": [125, 169, 183, 249], "highest_polar_longitudinal_frequency_cm-1": 297}, "ground_state": {"method": "r²SCAN+rVV10", "program": "dft", "energy_above_hull_meV_per_atom": 49, "magnetic_order": "none"}, "notes_on_the_results": {"notes": ["The least direct gap is only 0.63 eV in r²SCAN+rVV10, whose gaps are usually too narrow, so the electronic permittivity and the figures that grow with it may be too large. In our tests r²SCAN's ε∞ was 7% above measurement in GaAs, but 29% in Cu₂O, whose band edge has d states.", "Of the 0.45 that the ions add to the mean permittivity, 0.38 comes from the vibration at 202 cm⁻¹ (kinetic energy 58% W and 42% Te) and 0.05 from that at 237 cm⁻¹ (54% Se and 46% W). The polar vibrations' mean frequency, weighted by what each adds and taken over inverse squares, is 208 cm⁻¹. That leaves out those under 202 cm⁻¹, which together add under 0.01.", "The lowest optical vibration's kinetic energy is 49% W, 26% Se and 25% Te, and the highest one's 54% Se and 46% W.", "Spin–orbit coupling may invert the bands, and these values, which leave it out, could then be far off.", "The remaining notes are on the crystal's structure and ground state.", "Another structure of this formula, one from Alexandria in space group C2/m, lies 34 meV per atom below the crystal."]}, "run_times": {"this_property": ["r²SCAN+rVV10 finite-difference Γ-point phonons with their ground state (6 atoms, 363 k-points): 2.2 min on 16 vCPUs (Intel Xeon).", "r²SCAN DFPT permittivity and Born charges with their ground state (6 atoms, 363 k-points, 900-point k-mesh for the density and further k-points of its own for the field's response): 54 s on 16 vCPUs (Intel Xeon).", "Together these used 50 vCPU-minutes."]}}